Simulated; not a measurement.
{"formula": "Ti3MnRh2", "space_group": "P4/mmm", "property": "relaxed structure and formation energy", "method": {"name": "r²SCAN", "program": "dft", "known_error": "On alloys and other crystals with few anions or none in our tests, it missed measured formation enthalpies by 0.05 eV per atom and volumes by 1.5% on average. Its competing phases and elements may have used any of our builds. Put on one zero, their energies agreed within 0.13 meV per atom in nine of ten, but about one magnetic run in fifty ended in another state."}, "notes": ["A learned potential took the relaxation's first steps, and DFT finished it. No distortion of lower symmetry was looked for, except any that an order of spins or orbitals brings, so the crystal may be unstable against one.", "The hull is built from a list of measured and predicted phases of these elements, in the same method. Most of those were relaxed by a learned potential and then loosely by DFT, which in a few left the potential's cell as it was.", "In our tests the cohesive energies of 22 transition metals missed by 0.4 eV per atom on average, and a compound carries its elements' errors in proportion.", "The states at the Fermi level are averaged over about 0.1 eV.", "A label such as Ti1 counts that element's sites, in the structure's order.", "The formation energy is relative to ω-Ti (lower in r²SCAN than its usual form), antiferromagnetic δ-Mn (lower in r²SCAN than its usual form) and fcc Rh.", "Our list of phases has no other structure of this formula, so none was compared."], "structure": {"cell": {"a": 3.045, "c": 9.123}, "sites": [["Ti", "1a", 0, 0, 0], ["Ti", "2g", 0, 0, 0.346], ["Mn", "1d", 0.5, 0.5, 0.5], ["Rh", "2h", 0.5, 0.5, 0.1671]], "relaxed_in": "r²SCAN", "before_relaxation": {"source": "a calculated one from the Alexandria database", "space_group": "P4/mmm", "cell": {"a": 3.063, "c": 9.164}, "sites": [["Ti", "1a", 0, 0, 0], ["Ti", "2g", 0, 0, 0.346], ["Mn", "1d", 0.5, 0.5, 0.5], ["Rh", "2h", 0.5, 0.5, 0.1677]]}}, "values": {"formation_energy_eV_per_atom": -0.644, "energy_above_hull_meV_per_atom": 17, "cohesive_energy_eV_per_atom": 5.34, "band_gap_eV": 0.0, "states_at_fermi_level_per_eV_per_atom": 0.63, "unenhanced_sommerfeld_coefficient_mJ_per_K2_per_mol_of_atoms": 1.49, "density_g_per_cm3": 7.94, "volume_Å3_per_atom": 14.1, "magnetic_order": "none", "dimensions_of_bonding": 3, "is_polar": false, "nearest_neighbours_Å": {"Ti–Mn": 2.57, "Ti–Rh": 2.64}, "neighbours": {"Ti1": "8 Rh at 2.64 Å and 6 Ti (4 at 3.05 and 2 at 3.16 Å)", "Ti2": "4 Mn at 2.57 Å, 4 Rh at 2.70 Å and 6 Ti (1 at 2.81, 4 at 3.05 and 1 at 3.16 Å)", "Mn": "8 Ti at 2.57 Å, 2 Rh at 3.04 Å and 4 Mn at 3.05 Å", "Rh": "8 Ti (4 at 2.64 and 4 at 2.70 Å), 1 Mn at 3.04 Å and 5 Rh at 3.05 Å"}, "lowest_mixture_of_other_formulas": [{"formula": "Ti2MnRh", "space_group": "P4/mmm", "share_of_atoms": 0.667, "formation_energy_eV_per_atom": -0.583, "structure_is_from": "OQMD"}, {"formula": "TiRh", "space_group": "Cmcm", "share_of_atoms": 0.333, "formation_energy_eV_per_atom": -0.814, "structure_is_by_analogy": true}], "energy_above_that_mixture_meV_per_atom": 17}, "notes_on_the_results": {"notes": ["No lower state came from starting with parallel or opposed spins."]}, "run_times": {"relaxation_and_ground_state": ["The learned potential PET-OMat, first guess at the structure, which DFT may not use (6 atoms): 8 s on 4 vCPUs (AMD EPYC).", "r²SCAN single point, 24 runs: from 6 s (6 atoms, 384 k-points, light settings) to 64 s (12 atoms, 200 k-points, spin-polarised, light settings) on 4 vCPUs (AMD EPYC), summing to 7.1 min.", "r²SCAN single point (24 atoms, 96 k-points, spin-polarised, light settings): 26 s on 16 vCPUs (AMD EPYC).", "r²SCAN relaxation (6 atoms, 432 k-points, 5 steps): 9 s on 4 vCPUs (AMD EPYC).", "r²SCAN relaxation, 7 runs: from 9 s (6 atoms, 1,014 k-points, 5 steps) to 29 s (12 atoms, 192 k-points, spin-polarised, 8 steps) on 16 vCPUs, summing to 2.2 min.", "r²SCAN single point, 3 runs (6 atoms, spin-polarised, light settings): from 17 s (324 k-points) to 30 s (400 k-points) on 4 vCPUs (AMD EPYC), summing to 70 s.", "r²SCAN single point with band energies (6 atoms, 486 k-points, bands at 234 k-points): 20 s on 4 vCPUs (AMD EPYC).", "Together these used 78 vCPU-minutes."]}}